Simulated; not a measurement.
{"formula": "CaC2", "space_group": "I4/mmm", "property": "relaxed structure and ground state", "method": {"name": "LAK", "program": "VASP 6.6.1", "in_general": "The crystal is relaxed with density functional theory in VASP, a plane-wave PAW code, using LAK, a meta-GGA functional, with spin. DFT starts from a learned potential's guess (PET-MAD or PET-OMat) where that lies near the starting structure, and from the starting structure too where the guess goes far. A few collinear magnetic orders are tried wherever a moment survives, and the relaxation keeps the starting symmetry unless such an order lowers it. All this is at 0 K, for perfectly ordered crystals, without zero-point energy, spin–orbit coupling, a Hubbard U or long-range dispersion forces. VASP gives the energies, forces and stresses, and our own optimiser moves the atoms and the cell, with the stress corrected for the finite cutoff."}, "structure": {"cell": {"a": 3.887, "c": 6.413}, "sites": [["Ca", "2a", 0, 0, 0], ["C", "4e", 0, 0, 0.4022]], "relaxed_in": "LAK", "starting_structure": "a calculated one from the Materials Project", "before_relaxation": {"space_group": "I4/mmm", "cell": {"a": 3.869, "c": 6.404}, "sites": [["Ca", "2a", 0, 0, 0], ["C", "4e", 0, 0, 0.4021]]}}, "values": {"volume_Å3_per_atom": 16.15, "density_g_per_cm3": 2.2, "formation_energy_eV_per_atom": -0.116, "band_gap_eV": 1.88, "least_direct_gap_eV": 2.91, "magnetic_order": "none"}, "notes_on_the_results": {"notes": ["Relaxed CaC₂: space group I4/mmm, 3 atoms in the primitive cell, 16.15 Å³ per atom, 2.20 g/cm³", "Neighbours: Ca has 10 C (2 at 2.58 and 8 at 2.82 Å). C has 1 C at 1.25 Å and 5 Ca (1 at 2.58 and 4 at 2.82 Å). The shortest Ca–Ca distance is 3.89 Å.", "Formation energy: −0.116 eV per atom, from fcc Ca (space group Fm-3m) and graphite (space group P6_3/mmc).", "Magnetism: no moments survive from a start with parallel spins.", "Band gap (LAK): 1.88 eV, indirect, from the zone-boundary point k = (0, 0, 1) to the zone-boundary point k = (0.5, 0.5, 0). The least direct gap is 2.91 eV, at the zone-boundary point k = (0.5, 0.5, 0). Here k is in the reciprocal axes of the conventional cell."]}, "run_times": {"this_calculation": ["VASP, LAK single point, 2 runs (3 atoms): 26 s (5×5×5 k-mesh, spin-polarised, light settings) and 29 s (432 k-points) on 4 vCPUs (AMD EPYC).", "The learned potential PET-OMat, finite-difference Hessian to precondition DFT's relaxation (3 atoms): 9 s on 4 vCPUs (AMD EPYC).", "VASP, LAK relaxation (3 atoms, 5×5×5 k-mesh, 3 steps): 46 s on 4 vCPUs (AMD EPYC).", "VASP, LAK single point with band energies (3 atoms, 200 k-points, bands at 119 k-points): 68 s on 4 vCPUs (AMD EPYC).", "Together these used 12 vCPU-minutes."]}}